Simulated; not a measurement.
{"material": "amorphous Al₀.₈Zr₀.₂O₁.₆ on Si", "family": "amorphous insulators on silicon, germanium and other cubic channels", "design": {"channel": "Si", "host": "Al", "guest": "Zr", "share": 0.2, "nitrogen": 0}, "what": "band alignment of amorphous Al₀.₈Zr₀.₂O₁.₆ and Si(001), as the mean of 10 stacks", "method": "A stack is periodic, with two abrupt interfaces on Si(001), and has no native oxide, interlayer or hydrogen. No fixed charge is added. The insulator has just enough extra anions to take the electrons of the faces' cut bonds. The insulator was melted and quenched between the faces by the learned potential PET-MAD, with every mass set to 25 u, under restraints that keep the channel whole, its back bonds free of anions, the anions apart and the film unpolarised. Then r²SCAN relaxed it for up to about eight steps at one k-point, with the channel's inner planes held, and lined up the two sides by the potentials at their atoms. The insulator's edges are medians over 6 cells of the glass alone, which PET-MAD quenched and r²SCAN relaxed. They are from PBE0 with 1/ε∞ of exact exchange, in one snapshot of PET-MAD's zero-point and 300 K vibrations. The channel's edges are HSE06's at r²SCAN's lattice, with the valence edge raised as spin–orbit coupling raises r²SCAN's. The code is our DFT code, but for the channel's lattice and spin–orbit shift and the glass's ε∞, which are VASP's. VASP is version 6.6.1, in our patched build r9 for the channel, and our patched build r10 for the permittivity. Stacks and cells of the glass are tested by their structures, with limits of our own, and those that fail are left out of the means. A stack fails if no chain of bonds leads through its insulator, if it holds a molecule of N₂, or if it partly crystallised. A cell of the glass fails for either of the last two reasons, and also counts as partly crystallised if neighbouring cations' bond-order vectors q₆ overlap by over 0.5 on average. One with a bond between two anions is also run in r²SCAN on 2×2×2 k-points, and fails unless it has a gap of at least 0.5 eV there. Any that fail several tests are counted under only one. The method's own check against measurements was made without these tests. In 3 of the 6 cells of the glass that count, the conduction edge passes over a different number of empty levels in the snapshot than at rest, so its shift with the vibrations is partly a change of level. PET-MAD gives forces in two ways, as the gradient of its energy and by a quicker direct prediction, which needn't agree with it. The glass alone was quenched with the gradient. The stacks, and the glasses in the method's own check against measurements, were quenched with the direct forces. On average, the middles of the stacks' films are 98% as dense as the glass. The optical permittivity is from r²SCAN in VASP.", "check_against_measurements": {"summary": "This method failed its check, against internal photoemission from one group on 12 channels and photoemission from seven groups on silicon. Between channels, a change in the insulator's conduction edge over the channel's valence edge was 0.68 eV off (root mean square), where 0.5 was allowed and predicting no change gives 0.70. A change of insulator was 0.69 eV off for electrons, against 0.64, and 0.87 for holes, against 0.92. Without silica, both were about twice as far off as predicting no change. Against internal photoemission, the conduction edges of insulators other than silica lay 0.5 eV too low on silicon, on average, and 0.5 eV too high on germanium. Barriers for holes were 0.7 eV too high on average, and Al₂O₃'s and HfO₂'s on silicon 0.9 to 2.3 eV too high. Nine of the alloy channels weren't compared, SiGe among them. The channel's gap, which the barrier for electrons subtracts, is unchecked, as are the density, the permittivity and the bonds.", "properties": {}}, "caveats": ["The potential feels no long-range field, and it sets where the ions near the interface end up, and so the interface's dipole. Melting eight pairs again in r²SCAN moved their mean barriers by up to 0.7 eV, and the standard errors leave that out.", "A stack has a gap if r²SCAN gives it over 0.3 eV at its one k-point. The others are averaged in, and the mean is unsound if they are the majority.", "By our own rule, a cell is partly crystallised if its cations' strongest Bragg peak is over half a perfect crystal's. Glassy ones have 0.15 to 0.4 of it, and some lie between.", "The hybrid's gaps of these glasses can miss those of real films by about 2 eV either way. Silica's is 9.9 eV against a measured 8.9 (Afanas'ev and Stesmans, 2000)."], "why_null": "On silicon, melts by this potential put the conduction edges of Al₂O₃, AlN and ZrO₂ 0.9 to 1.7 eV below those from internal photoemission, so such melts' barriers are left null where the cations are mostly Al or mostly Zr.", "against_photoemission": "This very pair wasn't compared. In the check's Al₂O₃ on Si, the insulator's conduction edge over the channel's valence edge is 1.37 eV below the median of 4 series of measurements (whose values span 0.6 eV), and the barrier for holes is 1.87 eV above the median of 6 series of measurements (whose values span 1.0 eV). This design may miss by another amount.", "percent_of_stacks_with_a_gap": 100.0, "channel_gap_ev": 1.117, "values": {"electron_barrier_ev": null, "hole_barrier_ev": null, "insulator_gap_ev": 6.939, "density_g_cm3": 3.479, "optical_permittivity": 3.009}, "standard_errors_of_sampling": {"electron_barrier_ev": null, "hole_barrier_ev": null, "insulator_gap_ev": 0.103, "density_g_cm3": 0.034, "optical_permittivity": 0.024}, "standard_deviation_between_stacks_ev": 0.578, "with_the_glass_edges_from": {"r2scan": {"electron_barrier_ev": null, "hole_barrier_ev": null}, "hse06": {"electron_barrier_ev": null, "hole_barrier_ev": null}, "dielectric_dependent_pbe0_at_rest": {"electron_barrier_ev": null, "hole_barrier_ev": null}}, "tests_of_the_structures": {"stacks": {"calculated": 10, "passed": 10}, "cells_of_the_glass": {"calculated": 6, "passed": 6}}, "definitions": "The barrier for holes is the channel's valence edge less the insulator's, and that for electrons is the insulator's conduction edge less the channel's. By our own rule, the glass's valence edge passes over one filled level for every 20 anions, which in oxides usually puts it 0.2 to 0.7 eV under the highest, and with nitrogen can put it further. Its conduction edge passes over up to as many empty levels that are spread over fewer than ten atoms.", "run_times": ["r²SCAN and HSE06 on the channel's crystal in our DFT code (8 atoms): 26 s on 16 vCPUs (Intel Xeon).", "melt and quench of the insulator on the channel with PET-MAD, 10 runs (234 atoms): 627 to 1,438 s each on 16 vCPUs (AMD EPYC, Intel Xeon).", "r²SCAN relaxation of the stack in our DFT code, 10 runs (234 atoms): 113 to 273 s each on 16 vCPUs (AMD EPYC, Intel Xeon).", "melt, quench and vibrations of the glass with PET-MAD, on its energy's gradient, 6 runs (117 atoms): 4,792 to 5,523 s each on 4 vCPUs (AMD EPYC).", "r²SCAN relaxation of the glass in our DFT code, 6 runs (117 atoms): 91 to 323 s each on 16 vCPUs (AMD EPYC, Intel Xeon).", "levels of the glass in our DFT code, once with HSE06 and twice with dielectric-dependent PBE0, 6 runs (117 atoms): 148 to 467 s each on 16 vCPUs (AMD EPYC, Intel Xeon)."]}